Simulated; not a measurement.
{"material": "amorphous SiO₂/largely crystalline HfO₂ with an oxide layer of 50% Eu and 50% Nb", "family": "dipole layers between amorphous silica and largely crystalline hafnia", "design": {"dopant": "Eu", "codopant": "Nb", "share": 50}, "added_cations_1e14_per_cm2": {"Eu": 3.63, "Nb": 3.63}, "method": "Learned potentials made this structure. NEP89 quenched the two films, and PET-MAD relaxed them, and then, with every mass set to 25 u, melted the middle of the stack at 5000 K, held it at 3200 K for 4.5 ps, cooled it to 1400 K in 9 ps and then to 100 K, and relaxed it. r²SCAN in VASP at 420 eV (PAW, Γ point, dipole correction) then relaxed it for up to 12 steps, towards 0.12 eV/Å. Atoms tagged 0 stayed where the potentials put them, and those tagged 2 moved as one body. A threshold shift is the vacuum step of a blank, which is the same stack with a layer of HfO₂, less this stack's. The learned potential is poor for open 4f shells, so it melted Y in place of Eu, and only the DFT relaxation tells the two apart. There Eu is trivalent, with its 4f electrons held in the core, so their levels are left out of the gap. Our DFT code has no PAW file of Eu, Gd or Yb with 4f in the core, so VASP calculated these cells. The undoped ones are our DFT code's.", "check_against_measurements": "This method missed its check: for six elements, differences between mean shifts were 0.32 V off, where 0.25 was allowed and predicting no change gives 0.44. That supports a large change's direction, and not its size. The other quantities are unchecked. No measured shift was compared for Eu. No measured shift was compared for Nb.", "limits": "There is no silicon channel, gate metal or fixed charge, and the layer was put at the interface by hand. The potentials have no explicit long-range electrostatics. PET-MAD's energies favour large dipoles more than r²SCAN's do, so it probably exaggerates differences between layers. The slab's free faces can set its gap. The melt's height is fixed by an assumed volume for each oxide, which the added thickness mostly repeats.", "note": "This is one small glass. Its step scatters from glass to glass by 0.6 to 1.2 V, depending on the layer, so only the mean of many is a prediction. A state's shares are of its weight inside VASP's PAW spheres, and another division would give other shares.", "zero_of_the_shifts": "The blank only adds HfO₂ to HfO₂, which should shift nothing, yet its vacuum step lies 0.26 ± 0.05 V from that of the stack with no layer, for an unknown cause. So the zero of these shifts is unsure by about that much, and those from the blank were mostly more negative than the measured ones. This layer's mean shift is negative from the blank and positive from the stack with no layer, so the calculation doesn't show which way it moves a threshold.", "threshold_shift_of_all_cells_V": {"mean": -0.213, "standard_error": 0.067, "cells": 127, "mean_from_the_stack_with_no_layer": 0.052}, "r2SCAN": {"vacuum_step_hafnia_less_silica_eV": -1.377, "slab_gap_eV": 3.067, "highest_filled_state_shares": {"O": 0.91, "Si": 0.0, "Hf": 0.08, "Nb": 0.01, "Eu": 0.0}, "lowest_empty_state_shares": {"O": 0.14, "Si": 0.0, "Hf": 0.1, "Nb": 0.75, "Eu": 0.01}, "threshold_shift_V": -0.325, "largest_force_left_eV_per_angstrom": 0.097, "dopants": {"Eu": {"effective_coordination_number": 5.77, "oxygen_bond_angstrom": 2.332, "share_of_its_oxygens_on_Si": 0.23, "share_of_its_oxygens_on_Hf": 0.64}, "Nb": {"effective_coordination_number": 4.2, "oxygen_bond_angstrom": 1.926, "share_of_its_oxygens_on_Si": 0.11, "share_of_its_oxygens_on_Hf": 0.72}}, "Si_O_Si_bridges": 45, "oxygens_on_one_Si": 6, "O_O_bonds": 0}, "structure_from_the_learned_potentials": {"cell_angstrom": [10.5, 10.5, 29.0], "elements": "O O O O O Si Si Si Si O Si Si O O O O O O O O Si Si O O Si Si O O O O Si O O Si Si O O Si O O Si Si Si Si O Si O O O O O O Si Si O O O Si O O O O O Si O O O O O Si O O Hf O Hf Hf Hf Hf O O O O O O O O O O O Hf O O O O O O O O O O O O O O Hf Hf Hf O O O O O Hf Hf Hf O O O O O Hf Hf Hf Hf Hf Hf O Hf O Hf Hf O O O O O Hf Hf O O Hf O O O O Nb Nb O O Eu O O O O Nb O Eu O Nb O O Eu O Eu O O O O", "tags": "011010011110010011100101011000111100001111111011100001110000000000111001221111211121211221222121121212211212212121211212122122221122111121222112111111111111111111111111", "positions_angstrom": [[1.5, 6.109, 8.339], [9.817, 1.592, 11.648], [9.274, 9.333, 11.522], [9.453, 1.032, 5.012], [10.231, 6.802, 12.349], [4.208, 8.184, 6.017], [9.647, 2.476, 5.807], [9.106, 5.667, 12.827], [10.447, 8.225, 11.467], [3.801, 9.05, 10.254], [8.199, 4.614, 9.161], [3.072, 6.487, 8.205], [7.533, 4.379, 7.708], [9.409, 4.231, 12.156], [8.498, 3.562, 5.393], [2.8, 2.696, 7.331], [2.348, 1.529, 9.7], [0.938, 3.424, 10.707], [3.393, 7.142, 12.214], [9.347, 2.106, 7.37], [7.524, 4.675, 6.122], [9.882, 3.132, 11.08], [7.769, 8.031, 7.45], [3.625, 3.359, 11.273], [6.704, 9.218, 7.48], [0.058, 6.725, 8.677], [7.73, 6.313, 12.303], [3.265, 4.152, 5.246], [8.193, 6.123, 5.737], [9.105, 8.671, 5.21], [2.254, 2.499, 11.005], [5.752, 2.307, 12.654], [9.038, 0.451, 9.514], [5.966, 0.75, 12.252], [9.963, 10.041, 5.523], [0.976, 9.902, 5.004], [5.645, 8.907, 6.295], [2.952, 1.328, 8.195], [5.2, 0.563, 10.861], [9.84, 8.478, 17.439], [6.461, 5.922, 11.393], [4.092, 7.544, 10.855], [8.894, 0.348, 11.114], [4.721, 3.54, 12.484], [9.45, 5.641, 9.125], [2.338, 2.895, 5.774], [7.508, 0.558, 11.873], [3.624, 6.527, 9.695], [5.698, 7.289, 11.044], [3.351, 7.867, 7.37], [0.69, 3.065, 5.642], [9.98, 10.101, 7.145], [4.397, 5.188, 5.885], [4.833, 10.135, 9.607], [5.972, 9.216, 8.925], [5.53, 4.893, 12.231], [5.934, 4.643, 5.682], [2.359, 10.478, 5.619], [3.961, 5.355, 7.453], [3.424, 9.337, 5.197], [2.252, 0.192, 7.251], [2.692, 1.472, 5.024], [4.458, 0.77, 8.459], [8.807, 7.499, 6.344], [10.143, 7.243, 7.207], [4.354, 6.725, 5.27], [0.184, 7.793, 9.91], [8.832, 3.272, 9.84], [6.994, 5.174, 10.065], [9.003, 0.622, 7.927], [7.481, 0.161, 7.497], [1.14, 8.876, 12.318], [3.924, 5.089, 23.568], [5.074, 3.338, 23.992], [3.16, 5.278, 19.693], [5.677, 10.304, 18.571], [2.733, 1.801, 19.867], [4.358, 9.874, 15.016], [10.324, 3.347, 23.996], [1.688, 8.443, 18.342], [5.085, 0.51, 16.648], [6.678, 6.903, 20.353], [2.632, 3.345, 23.943], [9.395, 9.961, 19.731], [5.395, 5.089, 22.178], [0.652, 0.158, 16.318], [4.01, 0.179, 19.656], [5.394, 8.59, 22.176], [10.321, 10.346, 23.991], [0.098, 5.127, 19.899], [7.879, 10.345, 23.942], [7.921, 8.594, 21.984], [5.395, 1.592, 22.174], [1.535, 10.297, 20.265], [2.629, 10.342, 23.939], [7.836, 10.432, 15.731], [2.028, 1.814, 12.481], [2.673, 1.597, 21.984], [6.786, 10.209, 20.298], [2.672, 8.596, 21.979], [0.441, 2.062, 14.545], [5.071, 10.341, 23.989], [5.069, 6.839, 23.991], [9.451, 1.286, 17.862], [8.171, 5.016, 16.145], [1.26, 10.347, 22.466], [3.042, 8.657, 19.88], [7.922, 5.093, 21.987], [10.32, 6.843, 23.992], [9.163, 6.589, 19.806], [7.878, 6.848, 23.942], [6.962, 5.582, 17.821], [6.513, 3.341, 22.467], [0.416, 10.165, 18.429], [1.263, 3.348, 22.468], [1.358, 3.504, 20.38], [9.2, 3.218, 16.315], [7.924, 1.596, 21.985], [1.381, 6.66, 20.432], [7.881, 3.345, 23.943], [7.466, 5.109, 19.769], [3.922, 8.59, 23.565], [9.172, 8.594, 23.57], [0.484, 2.134, 16.609], [6.509, 6.841, 22.467], [9.175, 5.093, 23.571], [2.628, 6.846, 23.935], [3.927, 1.591, 23.567], [1.52, 5.384, 18.362], [7.77, 1.75, 16.572], [6.51, 10.342, 22.466], [0.144, 8.596, 22.18], [3.81, 3.353, 19.316], [9.109, 3.861, 19.476], [4.565, 8.563, 18.438], [9.741, 5.778, 17.17], [9.176, 1.596, 23.571], [8.105, 8.419, 19.883], [0.145, 1.6, 22.18], [2.673, 5.091, 21.982], [1.258, 6.845, 22.463], [3.928, 6.935, 20.306], [9.864, 8.718, 14.624], [0.144, 5.095, 22.178], [6.617, 3.309, 15.952], [1.97, 3.128, 14.069], [5.579, 7.189, 17.442], [3.227, 1.074, 14.862], [3.976, 3.576, 13.96], [8.314, 1.693, 19.842], [6.699, 3.397, 20.382], [1.553, 1.515, 18.296], [5.484, 10.274, 13.441], [7.587, 7.162, 15.889], [8.634, 8.716, 15.926], [5.036, 8.014, 15.901], [1.845, 7.09, 13.564], [7.039, 8.671, 18.116], [0.738, 6.888, 17.341], [6.82, 1.523, 18.268], [4.301, 5.941, 17.909], [4.398, 2.585, 16.037], [1.455, 4.749, 13.561], [1.156, 10.393, 14.101], [9.0, 5.416, 14.399], [1.518, 6.774, 15.792], [2.197, 3.26, 16.031], [2.692, 8.952, 14.546]]}, "structure_after_r2SCAN": {"cell_angstrom": [10.5, 10.5, 29.0], "elements": "O O O O O Si Si Si Si O Si Si O O O O O O O O Si Si O O Si Si O O O O Si O O Si Si O O Si O O Si Si Si Si O Si O O O O O O Si Si O O O Si O O O O O Si O O O O O Si O O Hf O Hf Hf Hf Hf O O O O O O O O O O O Hf O O O O O O O O O O O O O O Hf Hf Hf O O O O O Hf Hf Hf O O O O O Hf Hf Hf Hf Hf Hf O Hf O Hf Hf O O O O O Hf Hf O O Hf O O O O Nb Nb O O Eu O O O O Nb O Eu O Nb O O Eu O Eu O O O O", "tags": "011010011110010011100101011000111100001111111011100001110000000000111001221111211121211221222121121212211212212121211212122122221122111121222112111111111111111111111111", "positions_angstrom": [[1.5, 6.109, 8.339], [9.903, 1.689, 11.635], [9.326, 9.436, 11.512], [9.453, 1.032, 5.012], [10.31, 6.944, 12.296], [4.208, 8.184, 6.017], [9.647, 2.476, 5.807], [9.173, 5.822, 12.741], [10.52, 8.351, 11.405], [3.784, 9.109, 10.23], [8.206, 4.66, 9.149], [3.072, 6.487, 8.205], [7.533, 4.379, 7.708], [9.489, 4.358, 12.132], [8.498, 3.562, 5.393], [2.8, 2.696, 7.331], [2.38, 1.586, 9.706], [0.979, 3.526, 10.652], [3.477, 7.235, 12.223], [9.347, 2.106, 7.37], [7.524, 4.675, 6.122], [9.931, 3.238, 11.063], [7.769, 8.031, 7.45], [3.66, 3.505, 11.222], [6.704, 9.218, 7.48], [0.072, 6.758, 8.676], [7.827, 6.468, 12.148], [3.265, 4.152, 5.246], [8.193, 6.123, 5.737], [9.105, 8.671, 5.21], [2.303, 2.617, 10.964], [5.819, 2.474, 12.486], [9.074, 0.514, 9.511], [6.04, 0.897, 12.212], [9.963, 10.041, 5.523], [0.976, 9.902, 5.004], [5.645, 8.907, 6.295], [2.952, 1.328, 8.195], [5.28, 0.563, 10.849], [10.008, 8.825, 17.461], [6.517, 6.067, 11.311], [4.111, 7.614, 10.83], [8.957, 0.453, 11.112], [4.789, 3.709, 12.404], [9.459, 5.686, 9.138], [2.338, 2.895, 5.774], [7.591, 0.704, 11.88], [3.628, 6.57, 9.696], [5.731, 7.419, 10.974], [3.351, 7.867, 7.37], [0.69, 3.065, 5.642], [9.98, 10.101, 7.145], [4.397, 5.188, 5.885], [4.854, 10.157, 9.605], [5.973, 9.22, 8.917], [5.599, 5.061, 12.177], [5.934, 4.643, 5.682], [2.359, 10.478, 5.619], [3.961, 5.355, 7.453], [3.424, 9.337, 5.197], [2.252, 0.192, 7.251], [2.692, 1.472, 5.024], [4.458, 0.77, 8.459], [8.807, 7.499, 6.344], [10.143, 7.243, 7.207], [4.354, 6.725, 5.27], [0.201, 7.881, 9.852], [8.838, 3.334, 9.857], [6.99, 5.268, 9.996], [9.003, 0.622, 7.927], [7.481, 0.161, 7.497], [1.218, 9.036, 12.214], [4.125, 5.439, 23.552], [5.275, 3.688, 23.977], [3.317, 5.611, 19.668], [5.835, 10.625, 18.548], [2.887, 2.131, 19.859], [4.419, 10.159, 15.01], [10.525, 3.697, 23.981], [1.885, 8.806, 18.35], [5.152, 0.736, 16.661], [6.88, 7.248, 20.339], [2.833, 3.695, 23.928], [9.586, 10.28, 19.718], [5.595, 5.439, 22.163], [0.857, 0.453, 16.327], [4.184, 0.536, 19.622], [5.594, 8.94, 22.16], [10.521, 10.696, 23.976], [0.263, 5.465, 19.955], [8.079, 10.695, 23.926], [8.121, 8.944, 21.969], [5.596, 1.942, 22.158], [1.724, 10.656, 20.269], [2.83, 10.692, 23.923], [8.03, 10.724, 15.679], [2.096, 1.958, 12.453], [2.874, 1.947, 21.968], [6.958, 10.537, 20.275], [2.872, 8.946, 21.964], [0.517, 2.34, 14.553], [5.272, 10.691, 23.973], [5.27, 7.189, 23.975], [9.62, 1.561, 17.797], [8.304, 5.297, 16.102], [1.46, 10.697, 22.45], [3.228, 9.004, 19.874], [8.123, 5.443, 21.971], [10.521, 7.193, 23.977], [9.343, 6.931, 19.742], [8.078, 7.198, 23.926], [7.134, 5.852, 17.809], [6.714, 3.691, 22.451], [0.602, 10.491, 18.413], [1.463, 3.698, 22.452], [1.53, 3.838, 20.385], [9.378, 3.558, 16.351], [8.125, 1.946, 21.97], [1.544, 7.005, 20.42], [8.082, 3.695, 23.928], [7.652, 5.46, 19.739], [4.123, 8.94, 23.549], [9.373, 8.944, 23.554], [0.651, 2.428, 16.593], [6.709, 7.191, 22.452], [9.376, 5.443, 23.555], [2.829, 7.196, 23.919], [4.128, 1.941, 23.552], [1.629, 5.671, 18.392], [7.986, 2.05, 16.51], [6.711, 10.692, 22.451], [0.344, 8.946, 22.164], [3.951, 3.68, 19.29], [9.288, 4.237, 19.422], [4.77, 8.876, 18.485], [9.899, 6.185, 16.962], [9.377, 1.946, 23.555], [8.283, 8.775, 19.86], [0.346, 1.95, 22.164], [2.874, 5.441, 21.966], [1.458, 7.195, 22.448], [4.068, 7.267, 20.292], [10.046, 8.891, 14.64], [0.344, 5.445, 22.162], [6.816, 3.587, 15.895], [2.099, 3.339, 14.027], [5.755, 7.504, 17.418], [3.354, 1.37, 14.842], [4.112, 3.776, 13.905], [8.49, 2.034, 19.796], [6.884, 3.759, 20.37], [1.71, 1.852, 18.292], [5.586, 10.51, 13.474], [7.649, 7.443, 15.887], [8.774, 8.976, 15.944], [5.116, 8.329, 15.901], [1.894, 7.3, 13.589], [7.237, 9.019, 18.077], [0.931, 7.214, 17.35], [6.981, 1.816, 18.168], [4.452, 6.242, 17.923], [4.54, 2.88, 16.104], [1.54, 4.956, 13.495], [1.211, 10.65, 14.001], [9.017, 5.644, 14.316], [1.891, 7.062, 15.875], [2.318, 3.558, 16.003], [2.796, 9.24, 14.469]]}, "run_times": ["melt and quench of 2 cells with the learned potential PET-MAD, 64 runs (168 atoms): 2,501 to 6,194 s each on 4 vCPUs (AMD EPYC, Intel Xeon).", "r²SCAN relaxation in VASP, 128 runs (168 atoms): 1,434 to 18,487 s each on 16 vCPUs (AMD EPYC, Intel Xeon).", "HSE06 single point in VASP, 4 runs (168 atoms): 1,682 to 2,807 s each on 16 vCPUs (AMD EPYC, Intel Xeon)."]}